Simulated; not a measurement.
{"formula": "Ba5Gd8Zn4O21", "space_group": "I4/m", "property": "effective masses", "method": {"name": "r²SCAN without spin–orbit coupling or phonons, as the bare bands' conductivity masses, averaged over each edge's carriers at 300 K", "program": "The DFT code and BoltzTraP2 26.3.1", "known_error": "We have no test on magnets, whose masses depend strongly on the functional."}, "notes": ["A carrier's mass is the harmonic mean over directions.", "The distance to the next band is the least at one k-point, among the states within 0.1 eV of the edge.", "The masses are averaged over magnetic domains.", "Spin–orbit coupling on its heavy atoms can change the masses markedly.", "The moments are held in their order, which a real crystal may have lost at 300 K. Another order, even of nearly the same energy, can halve or double a heavy mass.", "Coordinates of k are in the reciprocal axes of the conventional cell.", "The remaining notes are on the crystal's structure and ground state.", "The gap in r²SCAN is typically 20 to 30% too narrow, by our tests.", "r²SCAN can choose the wrong magnetic order, or give one to a crystal that really has none."], "caution": "The crystal's structure or ground state is in some doubt; see the notes after the results.", "values": {"electron_mass_mₑ": 2.9, "electron_masses_by_direction_mₑ": {"in the ab plane": 8.0, "along c": 1.3}, "electron_density_of_states_mass_mₑ": 3.5, "effective_density_of_conduction_states_at_300_K_per_cm3": 1.7e+20, "conduction_bottom_at": "zone-boundary point k = (0.5, 0.5, 0)", "distance_to_the_next_conduction_band_of_its_spin_eV": 0.19, "hole_mass_mₑ": 1.3, "hole_masses_by_direction_mₑ": {"in the ab plane": 3.0, "along c": 0.6}, "hole_density_of_states_mass_mₑ": 2.0, "effective_density_of_valence_states_at_300_K_per_cm3": 7e+19, "valence_top_at": "zone-boundary point k = (1, 0, 0)", "distance_to_the_next_valence_band_of_its_spin_eV": 0.02}, "structure": {"cell": {"a": 13.901, "c": 5.763}, "sites": [["Ba", "2a", 0, 0, 0], ["Ba", "8h", 0.1383, 0.4663, 0], ["Gd", "8h", 0.167, 0.7525, 0], ["Gd", "8h", 0.3566, 0.5886, 0], ["Zn", "8h", 0.041, 0.2525, 0], ["O", "2b", 0, 0, 0.5], ["O", "8h", 0.0342, 0.6268, 0], ["O", "16i", 0.0465, 0.8214, 0.2474], ["O", "16i", 0.1467, 0.2599, 0.2446]], "relaxed_in": "r²SCAN", "starting_structure": "a measured one from the Crystallography Open Database"}, "ground_state": {"method": "r²SCAN", "program": "dft", "energy_above_hull_meV_per_atom": 0, "magnetic_order": "antiferromagnetic", "kind_of_order_is_decided_in_this_method": false}, "notes_on_the_results": {"notes": ["The remaining notes are on the crystal's structure and ground state.", "The magnetic order is undecided, since the lowest states are too close to rank with confidence."]}, "run_times": {"this_property": ["r²SCAN single point with band energies, 8 runs (38 atoms, 81 k-points, spin-polarised): from 2.0 min (bands at 50 k-points) to 5.2 min (bands at 160 k-points) on 16 vCPUs (AMD EPYC), summing to 33 min.", "BoltzTraP2, band interpolation and Boltzmann transport (38 atoms, 18 bands, 468 irreducible k-points): 6 s on 4 vCPUs (AMD EPYC).", "Together these used 8.7 vCPU-hours."]}}